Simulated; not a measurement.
{"formula": "Ca2MgWO6", "space_group": "P2_1/c", "property": "point defect", "of": {"defect": "W vacancy"}, "method": {"name": "r²SCAN supercell at one k-point, searched from several starting structures in PBEsol, relaxed in VASP, given its energies by single points in our DFT code, corrected for its size, and set against HSE06's band edges", "program": "VASP 6.6.1 for the supercells' structures, with our DFT code for their energies, our DFT code for the band edges and the permittivity, and pydefect 0.10.1 for the correction", "known_error": "This sort of defect wasn't checked systematically, but donors' levels deeper than 0.1 eV were 0.4 eV from measured ones on average, and anion vacancies' 0.6 eV, and localised holes were up to 0.8 eV too deep; formation energies were 0.5 eV off for Schottky and Frenkel pairs, nearly all in halides, and a like calculation of neutral oxygen vacancies was 0.8 eV off. All those tests but the oxygen vacancies' had VASP's energies for the supercells, and not our DFT code's. The cells weren't relaxed again in our DFT code, which would usually change the energies only slightly. A capture's relaxation and emission peak are more sensitive to that."}, "notes": ["Charges from +4 to −6 were calculated, in a supercell of 80 atoms whose images lie 10.8 Å apart. There, at one mean-value k-point, away from Γ, VASP relaxed 95 defect structures with PBEsol, and then, with r²SCAN, the best at each charge that the defect held. A relaxation stops, often at its first step in the second functional, once it is predicted to gain under 4 meV more in the first or 8 meV in the second, and that gain is counted. One that runs out of steps may have up to 50 meV left. The size correction (after Kumagai and Oba) uses a static permittivity of 18 to 21 by axis.", "The remaining notes are on the crystal's structure and ground state.", "In a wide-gap oxide of Ti, V, Nb, Ta, Mo or W, the gap in r²SCAN is typically 0 to 15% below the measured edge of absorption, by our tests."], "caution": "Some of these results are doubtful; see the notes after them.", "structure": {"cell": {"a": 5.402, "b": 5.556, "c": 9.396, "beta": 124.95}, "sites": [["Ca", "4e", 0.2362, 0.0509, 0.7478], ["Mg", "2a", 0, 0, 0], ["W", "2d", 0.5, 0, 0.5], ["O", "4e", 0.17, 0.1953, 0.4563], ["O", "4e", 0.2589, 0.7162, 0.4509], ["O", "4e", 0.3483, 0.0276, 0.2595]], "relaxed_in": "r²SCAN", "starting_structure": "a measured one from the Crystallography Open Database"}, "values": {"host_band_gap_eV": 4.85, "stable_charges": null, "transition_levels": [{"charges": "+4/+3", "above_valence_band_eV": 0.8, "below_conduction_band_eV": 4.05}, {"charges": "+3/+2", "above_valence_band_eV": 1.26, "below_conduction_band_eV": 3.59}, {"charges": "+2/0", "above_valence_band_eV": 2.25, "below_conduction_band_eV": 2.6}, {"charges": "0/-2", "above_valence_band_eV": null, "below_conduction_band_eV": null}, {"charges": "-2/-4", "above_valence_band_eV": null, "below_conduction_band_eV": null}, {"charges": "-4/-5", "above_valence_band_eV": null, "below_conduction_band_eV": null}, {"charges": "-5/-6", "above_valence_band_eV": 3.77, "below_conduction_band_eV": 1.08, "kind": "hole localised at the defect"}], "formation_energy_with_fermi_level_at_valence_band_top_eV": {"+4": 1.55, "+3": 2.35, "+2": 3.61, "+1": 6.01, "0": 8.1, "-1": 10.57, "-2": 13.02, "-3": null, "-4": null, "-5": null, "-6": null}, "formation_energy_with_fermi_level_in_mid_gap_eV": 8.1, "growth_for_these_energies": {"favours_the_defect": "most", "chemical_potentials_from_elements_at_0_K_eV": {"W": -7.9}, "in_equilibrium_with": ["O₂ gas at 1000 K and 1 bar", "solid MgO from the Materials Project", "solid Ca₃WO₆ from the Materials Project"]}, "opposite_growth": {"chemical_potentials_from_elements_at_0_K_eV": {"W": 0.0}, "in_equilibrium_with": ["elemental W"], "adds_to_formation_energy_eV": 7.9}, "unpaired_electrons": {"+4": 2, "+3": 1, "+2": 0, "0": 0, "-2": 0, "-4": null, "-5": null, "-6": null}}, "ground_state": {"method": "r²SCAN", "program": "our DFT code", "energy_above_hull_meV_per_atom": 0, "magnetic_order": "none"}, "notes_on_the_results": {"notes": ["Aligned by the mean electrostatic potential, HSE06's valence-band top lies 0.74 eV below r²SCAN's, and its conduction-band bottom 0.39 eV above r²SCAN's, whose gap is 3.72 eV with the supercell's settings. These values leave out spin–orbit coupling, which narrows the ground state's gap by 0.08 eV. Unless it is said below, a deep level stays put while those edges move, so its depth changes by that edge's shift.", "The formation energies and levels are from single points in our DFT code with r²SCAN, at the same k-point, on the structures that VASP relaxed: the perfect cell's and the defect's at charges of +4, +3, +2, +1, 0, −1, −2, −3, −4, −5 and −6, and also as the trapped hole distorts it. The elements' energies are our DFT code's too, as the chemical potentials are. The structures, the spins, the orbitals that decide which states count and the relaxation that follows a capture are VASP's. So are r²SCAN's own gap and band edges above, and the energy by which the perfect crystal traps a carrier, which therefore compares only roughly with the energies here.", "The level (+2/0) takes more than one electron at once (negative U), and there the charge +1 lies 0.15 eV higher. A charge between 0 and −2 may be stable too. The level (−4/−5) isn't settled, since if the localised hole comes out too deep, it comes out too near the valence band. At the level (−5/−6) the hole is localised on a pair of O that were 2.91 Å apart. Its energy is taken from the orbital that it empties, in the distorted cell with that orbital filled, since r²SCAN would spread it out, and moves with the valence-band top from r²SCAN to HSE06.", "At a charge of −6, one Ca atom nearby moves 1.1 Å towards the site, and then has 5 O at 2.14 to 2.43 Å, while 3 other Ca atoms move 0.6 to 0.8 Å towards the site. At a charge of −4, one Ca atom nearby moves 1.1 Å towards the site, and then has 5 O at 2.16 to 2.46 Å, while 2 other Ca atoms move 0.6 to 0.9 Å towards the site, and two O have formed a bond of 1.51 Å. At a charge of −2, one O atom nearby moves 1.6 Å, and then has 2 O at 1.45 to 1.47 Å. At a charge of 0, one O atom nearby moves 1.7 Å, and then has 2 O at 1.46 Å, while one other O atom moves 1.3 Å, and 5 atoms have between them formed 3 O–O bonds of 1.46 to 1.51 Å. At a charge of +2, one O atom nearby moves 1.7 Å, and then has 2 O at 1.47 Å, while one other O atom moves 1.7 Å, and 6 atoms have between them formed 4 O–O bonds of 1.47 Å. At a charge of −5 the defect has the localised hole. It is shared by two O, which close from 2.91 to 2.55 Å and hold 44% and 40% of its orbital.", "At a charge of −4 at least one starting structure didn't settle, or rearranged the whole cell, and is left out. At a charge of −4 or above, the vacancy's holes can bond the anions around it in many ways. So further starting structures brought those anions together, or moved one towards the empty site. The most promising new structures, if any, were also relaxed in r²SCAN, and count where it finds them clearly lower. A still lower one isn't ruled out. At a charge of −6 the correction for the cell's size is 6.2 eV. It takes the charge as a point, and hasn't been tested here at so high a charge, so what rests on that state is less sure than usual.", "With the Fermi level at the conduction-band bottom, Mg on W's site and a distant vacancy of Mg together may cost less, so there this vacancy may turn into such a pair. By this method a hole also traps itself in the perfect crystal, by 0.85 eV, so no more than the rest of its depth binds it to the defect.", "O₂ is taken as no richer than at 1000 K and 1 bar, and all else is at 0 K. With the Fermi level near enough to the conduction-band bottom its energy is below zero, so it would form until it had pushed the Fermi level back.", "The size correction reaches 6.2 eV, so the energy at a charge of −3, −4 and −6 is less sure. By this method, the last hole at a charge of +4 is bound hardly more deeply, if at all, than one that traps itself in the perfect crystal, which gains 0.85 eV with its self-interaction avoided. So it may belong or pass to the host, and that charge may not be stable. The charge −5 is stable by only 0.21 eV, which is within this method's error, so it may not be stable at all. Its structure at a charge of +4 and +3 isn't described here, and may differ by bonds that are broken or made. Only the nearest neighbours are listed, so longer bonds may be left out. In such a compound of W, HSE06's gap may be too wide as well as too narrow, and the levels' depths err with it. The edges' error also passes into the formation energies of charged states, and of those with a shallow or localised carrier.", "Separate calculations, on this crystal or similar ones, suggest that, at a charge of −3, −4, −5 or −6, the vacancy may have a lower structure than this search found, in which an atom of another element has left its own site for the empty one. So the values that this is estimated to change most aren't given, and others may be off by some tenths of an eV. The other values and notes are for the structures that were found, which may persist behind a barrier that wasn't calculated.", "At some charges this defect may be lower with a carrier that traps itself beside it, since such a trap wasn't sought at every charge. So the values that this is likeliest to change aren't given, and the others are for the structures that were found."]}, "run_times": {"this_property": ["Our DFT code, r²SCAN single point, 14 runs: from 10 s (20 atoms, 36 k-points) to 96 s (79 atoms, 1 k-point, spin-polarised, charged cell) on 4 vCPUs, summing to 13 min.", "Our DFT code, HSE06 single point with band energies (20 atoms, 24 k-points, bands at 4 k-points): 66 s on 16 vCPUs (AMD EPYC).", "Our DFT code, r²SCAN single point with band energies, 2 runs (20 atoms, 90 k-points): 12 s (bands at 4 k-points) and 29 s (bands at 14 k-points) on 4 vCPUs.", "Our DFT code, r²SCAN DFPT Γ-point phonons, permittivity and Born charges with their ground state (20 atoms, 36 k-points, further k-points of its own for the field's response): 56 s on 16 vCPUs (AMD EPYC).", "pydefect, finite-size charge corrections, 118 runs: 1 to 5 s each on 4 vCPUs, summing to 5.0 min.", "Its runs, timed or not, include those on the perfect crystal, and any on an element, but not those behind its hull of competing phases."]}}